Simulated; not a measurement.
{"formula": "BaHfGe2O7", "space_group": "C2", "property": "dielectric response", "method": {"name": "r²SCAN perturbation theory, at 0 K", "program": "dft", "known_error": "In our tests against measurements, in r²SCAN, electronic permittivities under 5, in transition metals' compounds, were typically 10% off (4 crystals), and static ones under 20 were 4% off (85, mostly measured at room temperature)."}, "notes": ["The indices and the reflectance, at normal incidence, hold well below the gap and above the vibrations, and the polarisability is by Clausius and Mossotti's relation. A single permittivity is a mean over directions, and the single index and the reflectance follow from the mean electronic permittivity. The principal indices are listed lowest first, and the birefringence is their spread.", "Tensors have x along a and y in the plane of a and b, and a Born tensor is that of the atom at its site's listed position, with a row for each direction of the field. An element's sites are numbered in the structure's order.", "The listed frequencies are harmonic, at Γ and transverse, with each degenerate set given once. Stability away from Γ wasn't calculated.", "The static permittivity is for a cell that keeps its shape, so it leaves out any part from a piezoelectric strain.", "The values leave out spin–orbit coupling.", "The remaining notes are on the crystal's structure and ground state.", "The gap in r²SCAN is typically 20 to 30% too narrow, by our tests."], "values": {"static_permittivity": 13.2, "electronic_permittivity": 3.48, "ionic_permittivity": 9.69, "refractive_index": 1.86, "principal_refractive_indices": [1.839, 1.859, 1.895], "birefringence": 0.056, "reflectance_below_the_gap": 0.091, "electronic_polarisability_Å3_per_formula_unit": 17.1, "static_permittivity_tensor": [[14.8, 0, -3.4], [0, 9.84, 0], [-3.4, 0, 14.8]], "electronic_permittivity_tensor": [[3.55, 0, 0.08], [0, 3.46, 0], [0.08, 0, 3.42]], "born_charges_e": [{"site": "Ba", "mean": 2.7, "tensor": [[2.9, 0, 0.36], [0, 2.83, 0], [0.32, 0, 2.38]]}, {"site": "Hf", "mean": 5.35, "tensor": [[5.66, 0, 0], [0, 5.2, 0], [0.3, 0, 5.19]]}, {"site": "Ge", "mean": 3.61, "tensor": [[3.68, -0.29, 0.06], [-0.36, 3.42, -0.29], [-0.06, -0.13, 3.72]]}, {"site": "O1", "mean": -2.04, "tensor": [[-3.05, 0, 0.4], [0, -1.48, 0], [0.52, 0, -1.59]]}, {"site": "O2", "mean": -2.17, "tensor": [[-1.76, -0.26, -0.8], [-0.21, -2.17, -0.28], [-0.84, -0.41, -2.58]]}, {"site": "O3", "mean": -2.19, "tensor": [[-1.79, 0.59, -0.38], [0.7, -2.76, 1.14], [-0.45, 1.01, -2.01]]}, {"site": "O4", "mean": -2.26, "tensor": [[-2.89, -0.39, 0.74], [-0.33, -1.76, 0.63], [0.77, 0.69, -2.12]]}], "infrared_active_frequencies_cm-1": [44, 108, 118, 149, 159, 162, 184, 190, 204, 221, 255, 273, 295, 304, 324, 338, 339, 372, 385, 388, 450, 452, 502, 709, 728, 729, 749, 769, 841, 872], "permittivity_that_each_adds": [2.72, 0.09, 0.04, 0.3, 0.08, 0.25, 0.5, 0.89, 0.37, 0.86, 0.12, 0.99, 0.04, 0.01, 0.27, 0.14, 0.12, 0.15, 0.12, 0.11, 0.25, 0.26, 0.01, 0.37, 0.27, 0.04, 0.3, 0.01, 0.0, 0.0], "other_optical_frequencies_cm-1": [], "highest_polar_longitudinal_frequency_cm-1": 872}, "structure": {"cell": {"a": 7.376, "b": 8.92, "c": 4.867, "beta": 99.07}, "sites": [["Ba", "2a", 0, 0, 0], ["Hf", "2a", 0, 0.5867, 0], ["Ge", "4c", 0.2142, 0.2646, 0.4328], ["O", "2b", 0, 0.1857, 0.5], ["O", "4c", 0.1346, 0.7647, 0.2578], ["O", "4c", 0.1658, 0.4292, 0.2378], ["O", "4c", 0.2045, 0.6263, 0.7727]], "relaxed_in": "r²SCAN", "starting_structure": "a calculated one from the Alexandria database"}, "ground_state": {"method": "r²SCAN", "program": "dft", "energy_above_hull_meV_per_atom": 49, "magnetic_order": "none"}, "notes_on_the_results": {"notes": ["Of the 9.69 that the ions add to the mean permittivity, 2.72 comes from the vibration at 44 cm⁻¹ (kinetic energy 56% Ba, 22% O and 17% Hf), 0.99 from that at 273 cm⁻¹ (74% O and 22% Ge) and 0.89 from that at 190 cm⁻¹ (36% O, 29% Hf and 27% Ge). The polar vibrations' mean frequency, weighted by what each adds and taken over inverse squares, is 80 cm⁻¹.", "The lowest optical vibration's kinetic energy is 56% Ba, 22% O and 17% Hf, and the highest one's 97% O."]}, "run_times": {"this_property": ["r²SCAN DFPT Γ-point phonons, permittivity and Born charges with their ground state (11 atoms, 64 k-points, further k-points of its own for the field's response): 61 s on 16 vCPUs (Intel Xeon)."]}}